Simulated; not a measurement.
{"film": "amorphous In–Ga–Zn oxide (In:Ga:Zn = 3:1:2)", "defect": "one added H", "method": "Plane-wave PAW DFT in VASP 6.6.1, with the potentials In_d, Ga_d_GW, Zn, O and H, at 450 eV, in a periodic amorphous cell of about 72 metal atoms, made self-consistent at the one k-point (¼, ¼, ¼). Each run begins with a rough one in PBEsol, which in a charged cell gives a BRMIX warning, as it starts from neutral atoms. Every run is a single point at a structure that r²SCAN relaxed in our DFT code, in a cell that a learned potential had quenched. A defect's structure is a minimum from a search about one site. It needn't be the lowest there, nor its charge the stable one. The cell has one defect for about 100 O, and a uniform background cancels any charge. Its O are matched to the perfect film's by the least movement, which also names any vacant site, and a distance from the defect is from the nearest of that site and its H. r²SCAN and LAK are meta-GGAs, and HSE06 is a screened hybrid. A quadrupole coupling, as NMR sees it, is C_Q = eQV_zz/h, where V_zz is the largest principal value in size of the electric field gradient at the nucleus, with the atoms at rest and no spin. η is that tensor's asymmetry, from 0 to 1, and near 1 the sign of C_Q means little. Q is 2.85783 for ²H, −25.58 for ¹⁷O, 772 for ¹¹⁵In, 107 for ⁷¹Ga and 122 for ⁶⁷Zn, in mb (Pyykkö, Mol. Phys. 116, 1328, 2018), the last good to 8%. The cores are frozen, so their polarisation is left out. The atoms described are any H, any hydroxyl's O, the nearest metal to any H on metal and, where electrons are trapped, the nearby metal or pair of metals whose spheres gain most s electrons in r²SCAN. Beside an H, those must also match the metals that hold the electrons in our DFT code. If that leaves no O or no metal, the most changed one is added, which is that within 4 Å whose 1s level the defect moves most, up or down. In, Ga and Zn count as bonded to O within 2.65, 2.35 and 2.5 Å, and to H within 2.45, 2.2 and 2.25, and H to O within 1.3.", "film's_making": "The film is modelled by 7 cubic, periodic and stoichiometric cells of 168 atoms, with no surface and no hydrogen of their own. A learned potential cooled each from a melt, at 10 K/ps from 1,900 to 700 K, at no pressure. 1 more of this film's cells was dropped for beginning to crystallise. r²SCAN relaxed the cells to zero pressure, though a cube keeps a shear stress of about 1 GPa, and aged them: it put a vacancy (neutral, and +2) or a proton at each O, or a hydride beside each metal atom, relaxed, undid that and relaxed again, and kept any form that was over 0.04 eV lower with no O–O or metal–metal bond. A wider search can still find lower ones. A sputtered or ALD film isn't made so, and its structure may differ.", "known_errors": "Against PySCF's r²SCAN with all electrons in 11 small molecules, the gradients at In, Ga and Zn were on average 10 to 12% too small with the usual potentials, and 2 to 4% with semicore ones, which free the next s and p shells. With either they were about 4% too small at O, and 3% too large at H. In four cells of amorphous InGaZnO₄, semicore potentials raised In's by 10%, Ga's by 9% and Zn's by 4%. No value here is corrected for that. In five defects' cells with the usual potentials, a cutoff of 600 eV or four k-points moved an element's in r²SCAN by under 1% on average. No larger cell was tried, and no second code has repeated a film.", "lab_check": "Against seven measured couplings of Zn, Ga and O in crystalline oxides and hydroxides, r²SCAN's median miss was 20%, which misses our bar of 15%, LAK's 20% and HSE06's 18%. r²SCAN's were 20 to 26% too small at three Ga, 43% at the one Zn, and up to 17% too large at three O. With semicore potentials, which we tried afterwards, its median miss was 18%. We found none at In or H, or in a film.", "series": "Quadrupole couplings: added H atoms in amorphous In–Ga–Zn oxide (In:Ga:Zn = 3:1:2)", "cell": {"name": "cell 4, site 155", "atoms_with_no_defect": "In36 Ga12 Zn24 O96", "side_Å": 12.93, "film's_density_g/cm³": 6.19}, "charge": "+1", "hydrogen_is": "a hydroxyl", "atoms_within_4_Å_of_the_defect_or_described_below,_by_their_numbers_in_this_cell,_xyz_in_Å": "H 168: 0.00 0.00 0.00; O 96: -0.52 0.77 0.36; O 132: 0.85 -1.27 -0.70; O 82: 2.22 0.64 1.11; In 34: -0.51 2.16 -1.35; In 25: -2.25 -0.22 1.35; O 164: -1.30 -2.20 0.75; In 12: 0.48 1.35 2.31; O 95: -0.74 0.53 -2.61; Ga 47: 1.57 -0.48 -2.28; Ga 45: -0.17 -2.86 -0.68; O 124: -0.77 -0.31 2.90; In 15: 2.66 -1.38 0.62; O 91: 1.77 1.35 -2.23; Zn 51: -0.13 -2.20 2.26; O 123: -3.27 0.03 -0.56; O 92: 1.06 3.14 -0.27; In 10: -2.39 -0.73 -2.34; In 13: 2.79 2.08 -0.49; O 156: -1.61 -2.70 -1.93; O 150: 1.80 -2.41 2.27; O 104: 3.29 -1.11 -1.58; O 72: -2.51 2.92 -0.66; O 115: -0.73 2.97 2.44; Zn 63: -2.23 3.08 1.22", "nuclei": [{"nucleus": "²H of atom 168", "is": "a hydroxyl's H", "neighbours_(and_how_many_O_each_metal_has)": "nearest O at 0.999 and 1.68 Å; its O has In at 2.20 Å (6 O), In at 2.23 Å (6 O), In at 2.27 Å (5 O)", "C_Q_MHz": {"r²SCAN": 0.194, "LAK": 0.191, "HSE06": 0.194}, "η": {"r²SCAN": 0.06, "LAK": 0.07, "HSE06": 0.06}}, {"nucleus": "¹⁷O of atom 96", "is": "a hydroxyl's O", "neighbours_(and_how_many_O_each_metal_has)": "In at 2.20 Å (6 O), In at 2.23 Å (6 O), In at 2.27 Å (5 O); H at 0.999 Å", "from_the_defect_Å": 1.0, "in_the_perfect_film": "In at 2.08 Å (6 O), In at 2.10 Å (5 O), In at 2.10 Å (5 O)", "moved_from_there_Å": 0.37, "in_the_perfect_film_in_r²SCAN": {"C_Q_MHz": 5.01, "η": 0.54}, "C_Q_MHz": {"r²SCAN": -4.28, "LAK": -4.64, "HSE06": -4.23}, "η": {"r²SCAN": 0.63, "LAK": 0.54, "HSE06": 0.67}}, {"nucleus": "⁶⁷Zn of atom 63", "is": "the most changed metal within 4 Å", "neighbours": "O at 1.90, 1.93, 1.98 and 2.00 Å; nearest metal In at 2.74 Å", "from_the_defect_Å": 3.99, "in_the_perfect_film": "O at 1.96, 1.97, 2.02, 2.18 and 2.21 Å; nearest metal In at 2.77 Å", "moved_from_there_Å": 0.39, "in_the_perfect_film_in_r²SCAN": {"C_Q_MHz": -20.5, "η": 0.22}, "C_Q_MHz": {"r²SCAN": -19.9, "LAK": -20.1, "HSE06": -20.7}, "η": {"r²SCAN": 0.3, "LAK": 0.31, "HSE06": 0.28}}], "other_atoms_within_4_Å": {"columns": "the atom (and its neighbours), its distance from the defect in Å, C_Q in MHz in the perfect film in r²SCAN, the same here in r²SCAN, LAK and HSE06, and η here in r²SCAN", "rows": ["O 132 (InGa2) 1.68 5.04 3.69 3.54 3.81 0.91", "O 82 (In3Zn) 2.57 2.67 -2.66 -2.55 2.79 0.98", "In 34 (6 O) 2.60 216 216 214 224 0.53", "In 25 (6 O, was 5 O) 2.64 -106 159 158 171 0.71", "O 164 (InGaZn2) 2.66 2.62 2.39 2.22 2.51 0.31", "In 12 (5 O) 2.72 331 215 211 227 0.64", "O 95 (In3, was In3Ga) 2.76 2.13 3.52 3.27 3.77 0.09", "Ga 47 (4 O, was 5 O) 2.81 23.2 20.8 21.1 21.7 0.31", "Ga 45 (5 O, was 4 O) 2.94 18.6 -6.1 -6.0 -6.1 0.83", "O 124 (In3Zn) 3.01 1.17 2.23 2.07 2.42 0.88", "In 15 (6 O) 3.06 -75 -67 -67 -70 0.63", "O 91 (In2GaZn) 3.15 4.25 3.90 3.71 4.00 0.43", "Zn 51 (4 O) 3.16 16.9 27.0 27.4 27.7 0.65", "O 123 (In3Ga) 3.32 1.90 2.57 2.48 2.65 0.65", "O 92 (In3) 3.32 5.02 4.48 4.10 4.74 0.45", "In 10 (5 O, was 6 O) 3.42 174 220 219 232 0.48", "In 13 (5 O) 3.52 335 340 337 355 0.49", "O 156 (In2GaZn) 3.68 2.07 2.63 2.54 2.66 0.30", "O 150 (In2Zn2) 3.77 -2.63 -2.39 -2.24 -2.49 0.41", "O 104 (In3Ga) 3.81 -3.33 -3.40 -3.21 -3.54 0.22", "O 72 (In2GaZn) 3.91 2.61 2.10 2.10 2.16 0.73", "O 115 (In2Zn) 3.91 -4.25 -4.62 -4.27 -4.95 0.91"]}, "run_times": ["r²SCAN ground state, with core levels and field gradients, in VASP, 2 runs (168 to 169 atoms): 422 to 1,009 s each on 16 vCPUs (Intel Xeon).", "LAK ground state, with core levels and field gradients, in VASP (169 atoms): 900 s on 16 vCPUs (AMD EPYC).", "HSE06 ground state, with core levels and field gradients, in VASP (169 atoms): 3,059 s on 16 vCPUs (Intel Xeon)."]}